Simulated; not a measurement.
{"formula": "MnTaV2O8", "space_group": "Cmmm", "property": "band gap and magnetic moments under pressure", "method": {"name": "r²SCAN+U (U = 1.7 eV on Mn and 1 eV on V), from cells of slightly less and more volume with the shape and atoms relaxed, at 0 K", "program": "dft", "known_error": "In our tests of r²SCAN on nine mostly stiff crystals without moments, the gap's dE/d ln V was on average 1.0 eV from the measured one and its dE/dP 7 meV per GPa, though a soft crystal's error per GPa can be many times that, and those tests say nothing of a magnet's slopes."}, "notes": ["The slopes leave out spin–orbit coupling, which can change them.", "The remaining notes are on the crystal's structure and ground state.", "In our tests on oxides, the gap in r²SCAN with a U missed measured ones by 0.5 eV on average, and was about as often too wide as too narrow.", "r²SCAN+U can choose the wrong magnetic order, or give one to a crystal that really has none."], "caution": "Some of these results are doubtful; see the notes after them.", "values": {"gap_slope_with_pressure_meV_per_GPa": 12.6, "gap_slope_with_log_volume_eV": -2.96, "least_direct_gap_slope_with_log_volume_eV": null, "log_moment_slope_with_log_volume": 0.52, "hydrostatic_bulk_modulus_GPa": 235}, "structure": {"cell": {"a": 6.422, "b": 6.388, "c": 6.09}, "sites": [["Mn", "2a", 0, 0, 0], ["Ta", "2d", 0, 0, 0.5], ["V", "4l", 0, 0.5, 0.2437], ["O", "4i", 0, 0.3053, 0], ["O", "4j", 0, 0.306, 0.5], ["O", "8o", 0.2075, 0, 0.2588]], "relaxed_in": "r²SCAN+U (U = 1.7 eV on Mn and 1 eV on V)", "starting_structure": "a calculated one from the Alexandria database"}, "ground_state": {"method": "r²SCAN+U", "program": "dft", "energy_above_hull_meV_per_atom": 47, "band_gap_eV": 0.41, "band_gap_with_spin_orbit_eV": 0.42, "magnetic_order": "ferromagnetic"}, "notes_on_the_results": {"notes": ["With 2% less and more volume (steps of 0.02 in ln V), and the shape and atoms relaxed, in the same magnetic order, the pressure changes by +4.94 and −4.48 GPa, which is a bulk modulus of 235 GPa. Each 1% of volume changes a by 0.34%, b by 0.39% and c by 0.27%.", "The r²SCAN+U gap changes by +58 meV when squeezed and by −60 meV when stretched, so dE/d ln V is −2.96 eV and dE/dP is 12.6 meV per GPa.", "The least direct gap changes by +7 meV when squeezed and by −16 meV when stretched. Those make no single slope. The squeezed side alone gives a dE/d ln V of −0.36 eV and the stretched side −0.79, and neither counts as a result.", "The integral of the spin density's size, which is 0.56 μB per atom, changes by −0.96% when squeezed and by +1.10% when stretched, so d ln m/d ln V is 0.52. The net moment doesn't change.", "Its elastic constants didn't settle whether the structure is mechanically stable, and these results are for it with its symmetry kept.", "The remaining notes are on the crystal's structure and ground state.", "The gap depends on the magnetic order: on the k-points of the final runs in r²SCAN+U, an order with opposed spins at +5.5 meV per Mn or V atom has a gap about 0.5 eV wider than the given order's."]}, "run_times": {"this_property": ["r²SCAN+U relaxation in a fixed cell, 6 runs (12 atoms, 300 k-points, spin-polarised): from 12 s (1 step) to 28 s (5 steps) on 16 vCPUs (Intel Xeon), summing to 2.2 min.", "r²SCAN+U single point with band energies, 3 runs (12 atoms, 300 k-points, bands at 59 k-points, spin-polarised): 9 to 14 s each on 16 vCPUs (Intel Xeon), summing to 33 s.", "Together these used 44 vCPU-minutes."]}}